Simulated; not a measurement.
{"formula": "Ca3Au9Al2", "space_group": "Immm", "property": "relaxed structure and formation energy", "method": {"name": "r²SCAN", "program": "dft", "known_error": "On alloys and other crystals with few anions or none in our tests, it missed measured formation enthalpies by 0.05 eV per atom and volumes by 1.5% on average. Its competing phases and elements may have used any of our builds. Put on one zero, their energies agreed within 0.13 meV per atom in nine of ten, but about one magnetic run in fifty ended in another state."}, "notes": ["A learned potential took the relaxation's first steps, and DFT finished it. No distortion of lower symmetry was looked for, except any that an order of spins or orbitals brings, so the crystal may be unstable against one.", "The values with spin–orbit coupling rest on a further run, with no atom moved. All the others leave it out.", "The hull is built from a list of measured and predicted phases of these elements, in the same method. Most of those were relaxed by a learned potential and then loosely by DFT, which in a few left the potential's cell as it was.", "In our tests the cohesive energies of 22 transition metals missed by 0.4 eV per atom on average, and a compound carries its elements' errors in proportion.", "The states at the Fermi level are averaged over about 0.1 eV.", "A label such as Ca1 counts that element's sites, in the structure's order.", "The formation energy is relative to fcc Ca, fcc Au and fcc Al.", "Our list of phases has no other structure of this formula, so none was compared."], "structure": {"cell": {"a": 4.112, "b": 10.798, "c": 12.884}, "sites": [["Ca", "2a", 0, 0, 0], ["Ca", "4i", 0, 0, 0.2996], ["Au", "2d", 0.5, 0, 0.5], ["Au", "8l", 0, 0.2954, 0.1313], ["Au", "8l", 0, 0.3742, 0.3487], ["Al", "4h", 0, 0.201, 0.5]], "relaxed_in": "r²SCAN", "before_relaxation": {"source": "a calculated one from the Alexandria database", "space_group": "Immm", "cell": {"a": 4.145, "b": 10.902, "c": 13.024}, "sites": [["Ca", "2a", 0, 0, 0], ["Ca", "4i", 0, 0, 0.2997], ["Au", "2d", 0.5, 0, 0.5], ["Au", "8l", 0, 0.2966, 0.1327], ["Au", "8l", 0, 0.3743, 0.3496], ["Al", "4h", 0, 0.2025, 0.5]]}}, "values": {"formation_energy_eV_per_atom": -0.605, "energy_above_hull_meV_per_atom": 59, "cohesive_energy_eV_per_atom": 3.77, "band_gap_eV": 0.0, "states_at_fermi_level_per_eV_per_atom": 0.29, "unenhanced_sommerfeld_coefficient_mJ_per_K2_per_mol_of_atoms": 0.67, "density_g_per_cm3": 11.3, "volume_Å3_per_atom": 20.43, "magnetic_order": "none", "formation_energy_with_spin_orbit_eV_per_atom": -0.614, "band_gap_with_spin_orbit_eV": 0.0, "states_at_fermi_level_with_spin_orbit_per_eV_per_atom": 0.31, "dimensions_of_bonding": 3, "is_polar": false, "nearest_neighbours_Å": {"Au–Al": 2.66, "Au–Au": 2.72, "Ca–Au": 3.12}, "neighbours": {"Ca1": "12 Au (8 at 3.14 and 4 at 3.61 Å)", "Ca2": "10 Au (4 at 3.12, 4 at 3.15 and 2 at 3.30 Å) and 2 Al at 3.37 Å", "Au1": "4 Au at 2.78 Å, 4 Al at 2.99 Å and 4 Ca at 3.30 Å [distorted cuboctahedron]", "Au2": "2 Al at 2.66 Å, 4 Au (2 at 2.77, 1 at 2.78 and 1 at 2.93 Å) and 3 Ca (2 at 3.15 and 1 at 3.61 Å) [1 more Au at 3.38 Å]", "Au3": "1 Al at 2.70 Å, 4 Au (1 at 2.72, 2 at 2.77 and 1 at 2.93 Å) and 4 Ca (2 at 3.12 and 2 at 3.14 Å)", "Al": "8 Au (4 at 2.66, 2 at 2.70 and 2 at 2.99 Å) and 2 Ca at 3.37 Å"}, "shortest_distances_of_other_pairs_Å": {"Ca–Ca": 3.86}, "lowest_mixture_of_other_formulas": [{"formula": "Ca2Au9Al3", "space_group": "C2/c", "share_of_atoms": 0.556, "formation_energy_eV_per_atom": -0.598, "structure_is_from": "Alexandria"}, {"formula": "CaAu2", "space_group": "Imma", "share_of_atoms": 0.357, "formation_energy_eV_per_atom": -0.763, "structure_is_from": "the Materials Project"}, {"formula": "Ca2Au6Al3", "space_group": "R-3c", "share_of_atoms": 0.087, "formation_energy_eV_per_atom": -0.683, "structure_is_from": "OQMD"}], "energy_above_that_mixture_meV_per_atom": 59}, "notes_on_the_results": {"notes": ["No lower state came from starting with parallel spins."]}, "run_times": {"relaxation_and_ground_state": ["The learned potential PET-MAD, first guess at the structure, which DFT may not use (14 atoms): 11 s on 4 vCPUs (Intel Xeon).", "r²SCAN single point, 2 runs (14 atoms): 20 s (40 k-points, spin-polarised) and 22 s (135 k-points, light settings) on 4 vCPUs (Intel Xeon).", "r²SCAN single point, 3 runs (14 atoms): from 9 s to 10 s (both of those: 135 k-points, spin-polarised, light settings) on 16 vCPUs, summing to 29 s.", "r²SCAN relaxation, 2 runs (14 atoms): 12 s (135 k-points, 5 steps) and 16 s (288 k-points, 4 steps) on 16 vCPUs.", "r²SCAN single point with band energies (14 atoms, 160 k-points, bands at 135 k-points): 41 s on 16 vCPUs (Intel Xeon).", "r²SCAN single point with density of states (14 atoms, 81 k-points, 648-point k-mesh for the density of states): 13 s on 16 vCPUs (AMD EPYC).", "r²SCAN+SOC single point with density of states (14 atoms, 81 k-points, 648-point k-mesh for the density of states): 38 s on 16 vCPUs (Intel Xeon).", "Together these used 43 vCPU-minutes."]}}